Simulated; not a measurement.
{"formula": "K2ReBr6", "space_group": "Fm-3m", "property": "effective masses", "method": {"name": "r²SCAN+rVV10 without spin–orbit coupling or phonons, as the bare bands' conductivity masses, averaged over each edge's carriers at 300 K", "program": "The DFT code and BoltzTraP2 26.3.1", "known_error": "We have no test on magnets, whose masses depend strongly on the functional."}, "notes": ["The distance to the next band is the least at one k-point, among the states within 0.1 eV of the edge.", "The masses are averaged over magnetic domains.", "Spin–orbit coupling on its heavy atoms can change the masses markedly.", "The moments are held in their order, which a real crystal may have lost at 300 K. Another order, even of nearly the same energy, can halve or double a heavy mass.", "The remaining notes are on the crystal's structure and ground state.", "Without a U, the gap in r²SCAN+rVV10 of a compound with moments on an open d shell can be several times too narrow.", "The magnetic orders were compared without spin–orbit coupling, which is strong on Re, and can change which is lowest.", "r²SCAN+rVV10 can choose the wrong magnetic order, or give one to a crystal that really has none."], "values": {"electron_mass_mₑ": 1.4, "electron_density_of_states_mass_mₑ": 2.3, "effective_density_of_conduction_states_at_300_K_per_cm3": 8.8e+19, "distance_to_the_next_conduction_band_of_its_spin_eV": 0.19, "hole_mass_mₑ": 1.7, "hole_density_of_states_mass_mₑ": 2.8, "effective_density_of_valence_states_at_300_K_per_cm3": 1.2e+20, "distance_to_the_next_valence_band_of_its_spin_eV": 0.19}, "structure": {"cell": {"a": 10.303}, "sites": [["K", "8c", 0.25, 0.25, 0.25], ["Re", "4a", 0, 0, 0], ["Br", "24e", 0.2439, 0, 0]], "relaxed_in": "r²SCAN+rVV10", "starting_structure": "a measured one from the Crystallography Open Database"}, "ground_state": {"method": "r²SCAN+rVV10", "program": "dft", "energy_above_hull_meV_per_atom": 0, "magnetic_order": "antiferromagnetic"}, "notes_on_the_results": {"notes": ["The magnetic cell is twice as large as the crystal's primitive cell. That folds the bands, so the next band can be the same one, brought from another wavevector."]}, "run_times": {"this_property": ["r²SCAN+rVV10 single point with band energies, 6 runs (18 atoms, 108 k-points, spin-polarised): from 11 s (bands at 2 k-points) to 49 s (bands at 320 k-points) on 16 vCPUs, summing to 3.2 min.", "BoltzTraP2, band interpolation and Boltzmann transport (18 atoms, 12 bands, 302 irreducible k-points): 4 s on 4 vCPUs (AMD EPYC).", "Together these used 51 vCPU-minutes."]}}